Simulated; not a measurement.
{"title": "Selective deposition: Al(iBu)₃ [triisobutylaluminium] on a layer of the inhibitor aniline on bare Mo(110)", "layer": {"each_molecule_binds_by": "aniline → C₆H₆N* + ½ H₂", "molecules_in_the_full_cell": 4, "molecules_per_nm2": 2.6, "note": "The layer is taken as given here, whether or not it would form and last at a process's temperature."}, "notation": "A star marks what is bound to the surface, and an inhibitor's group is written as its formula in square brackets.", "series": [{"series": "Selective deposition: Al(iBu)₃ [triisobutylaluminium] on a layer of aniline on each surface", "what_changes": "the surface"}, {"series": "Selective deposition: each precursor on a layer of aniline on bare Mo(110)", "what_changes": "the precursor"}, {"series": "Selective deposition: Al(iBu)₃ [triisobutylaluminium] on a layer of each inhibitor on bare Mo(110)", "what_changes": "the inhibitor"}], "method": {"slab": "The slab was cut from the bulk crystal, with 4 atomic layers. The lowest 2 are held at the bulk's places. Its pattern was then repeated in a wider cell. Learned potentials proposed the layer's packing. For this record DFT relaxed all but the 44 held atoms of the slab's 140 (Mo₈₈C₂₄H₂₄N₄), in a periodic cell of 12.96 by 13.34 Å at 117° (1.54 nm²) that is 27.5 Å high. Those atoms and that height are the full layer's.", "dft": "Plane-wave PAW DFT, with a cutoff of 510 eV (around which the plane waves fade out), a 2×2 mesh of k-points shifted from Γ by 0.5 and 0.5 of a step, Gaussian smearing of 0.2 eV and a dipole correction. Each gas is one molecule in a box, at the same cutoff. Structures were converged on r²SCAN+rVV10's own forces, to 0.05 eV/Å, or at worst 0.1, unless a doubt says otherwise, by our optimiser, in which a learned potential only chooses the next point. Each energy is then a single point with a search for lower electronic states, magnetic ones included. The values in optB88-vdW and rev-vdW-DF2 are such single points on r²SCAN+rVV10's structures, and not those methods' own minima or saddles.", "search": "The structures were proposed by the potential PET-MAD (PET-MAD-S 1.6, learned from r²SCAN without spin), with D3(BJ) added. For binding, the whole precursor was dropped on the layer from up to 32 starts, and the lowest were briefly annealed with the layer. A reaction's own start counts as bound too, unless the potential's way in to it has a hump that would hinder it. A lower start behind such a hump is noted, or listed as a reaction if it binds by over 1.8 eV. Each search's energies count from the lowest, in DFT, of a few forms of the layer alone, among them any lower one that it had itself made. These reactions were searched, unless a note says otherwise: the sort that is fastest on the clean face and up to two others, at the roomiest places that the layer leaves, and the likeliest of a few sorts of attack on the inhibitor. For each, the precursor was lowered into the layer from up to 32 starts, held with its bonds half made, and annealed. The lowest structures were climbed to saddles, or scanned along those bonds. Where the top was low, the precursor was also drawn back out by stages, to look for a higher point on its way in. DFT then converged the best path's top and its products, but didn't follow the path between them. A saddle has a negative curvature in DFT along the reacting bonds, and may have soft unstable motions besides. Where none was reached, the top is a structure that springs held, without the springs' energy, which can lie above or below the true saddle. Where the way in has a top too, the values are for the one whose free energy at 500 K is estimated to be higher, and each rate takes whichever is higher by its own method and temperature. A second learned potential also annealed some of the best structures, and its structure is used where DFT found that clearly lower. A lower pose or path, or another reaction altogether, may exist.", "states": "All of these are r²SCAN+rVV10's, unless a key names another method. An atom's number is its place in the cell, and a bonded neighbour is any atom within about 1.3 times the sum of the covalent radii, which at a saddle can be a mere contact. Energies count from the surface before the step, with any arriving gas far away. The dipole is the whole cell's, and is positive where its positive end is on top. The room above a site is the mean distance to the inhibitors' nearest heavy atom from points 1.5, 3 and 4.5 Å above it, each counted up to 6 Å. Positions are those of the precursor and the atoms that hold it, with the vacuum along +z.", "rates": "Rates are by transition-state theory, from each named method's energies on r²SCAN+rVV10's structures, with a value for each temperature. The spread is the range of the methods' logarithms. rev-vdW-DF2 and optB88-vdW are close kin, so their agreement shows little. Gases are ideal, with their translation, rigid rotation, symmetry number and spin. Estimated vibrations come from a rule of ours, which turns a gas's rigid motions into soft vibrations and is fitted to calculated ones, so their prefactors are only typical ones. On 919 calculated states, most of them outside that fit, it misses the free energy's thermal part by 12% on average (about 13-fold in a rate at 280 °C), and by far more with bulky ligands, so it's shifted to match a like calculated state where there is one. For a bulky precursor that is bonded or reacting on an insulator's layer, that shift instead comes from fits of ours to how tightly its structure is held, made on about 4,000 calculated states. With each face left out in turn, they miss those states' thermal part by 5% on average (about threefold in a rate at 250 °C). They're less sure in the most crowded states, and at a top that is no saddle. On a conductor's layer the same fits are used, and are less sure, since they were made on insulators. They're corrected there by half of their mean miss on the clean face, for that precursor or else for others. Every site is taken to cover 0.2 nm², to match the calculated one, to ignore its neighbours and to trap each molecule that strikes it while it's empty. Desorption follows from that by detailed balance. “At once” marks a constant over kT/h, about 10¹³ s⁻¹, where this theory fails and no spread is given. A reaction's rate is how fast an unreacted site is converted for good, if that were its only reaction. A product can fall back until its by-product leaves, or until a further step uses it up, which is assumed to take a second. Only the time that a site spends unreacted is counted, so a rate can exceed that step's. An H atom that splits off an arriving molecule on a metal is assumed not to return. The rate includes the wait for a molecule, so it can't exceed the collisions, and methods that all reach that limit may still differ on the barrier. Tunnelling, other conformers and a weakly bound molecule's free gliding are left out, so the spread isn't the whole error. These are single steps on an ideal face, and not rates of growth."}, "known_errors": ["This method's transition states missed our check against measurements: r²SCAN+rVV10 put 18 of 19, mostly of small molecules on silicon and metals, lower against the gas than experiments do, and was off by 0.38 eV on average (76% of their mean size, or 3.7 decades in a rate at 250 °C), and rev-vdW-DF2 by 0.30 eV (59%). A second check judged r²SCAN+rVV10's mean errors by pass marks that we fixed beforehand. Its measurements are mostly of small molecules, and its desorptions mostly of weakly bound ones, near 200 K. The 55 free-energy barriers to desorption from metals were 22% off, mostly too high, which passes, but is no better than guessing one value for all (rev-vdW-DF2 was 30% off, mostly too low, and misses). Without Au and Ag r²SCAN+rVV10's error is 32%, which would miss. The 31 on bare oxides and graphite were 18% off, which passes (rev-vdW-DF2 was 29% off, and misses). The 20 prefactors of desorption were 1.5 decades off, mostly too high, which only just passes, but is no better than guessing one value for all. The 16 free-energy barriers to a first reaction on metals were 26% off, mostly too low, which misses (rev-vdW-DF2 was 26% off, mostly too low, and misses). The 14 free-energy barriers to a layer's decomposition on metals were 51% off, mostly too high, which misses, and is no better than guessing one value for all (rev-vdW-DF2 was 50% off, and misses). The worst was four times too high, in a perfect layer that left its fragments no free site, and 3 more layers gave no value. The 10 chances that a precursor reacts at a collision were 4.2 decades off, too high in 8, which misses, and is no better than guessing one value for all (rev-vdW-DF2 was 4.0 decades off, too high in 8, and misses). About half of those references are our estimates from the dose that saturates a face, whereas the calculation is for its best site. The 12 chances that H₂ or CH₄ reacts at a collision with a metal were 1.6 decades off, too high in 12, which passes (rev-vdW-DF2 was 1.0 decades off, too high in 10, and passes). The 43 full layers' densities were 27% off, which misses. On metals the outcome was right for 42 of 43 molecules that react on heating, and 18 of 27 that leave whole, which misses. Another 5 of its slowest cases hadn't ended. No rate was checked for a precursor of Mo, Ru or Hf, on a native oxide, or for any precursor on a layer.", "The layer is one packing in a small periodic cell, on an ideal slab, and a missing molecule repeats in every cell. A real layer has a range of gaps, and boundaries and dirt, and can spread aside to make room. A co-reactant can also change it, as by hydrolysing a silane's remaining ligands. So these numbers don't say whether a real film grows. No barrier in a layer has been checked against a measurement.", "Forty cases on layers were searched again, from another seed and with twice the effort. In r²SCAN+rVV10, 76 bound states moved by 0.06 eV on average (5% of the binding), and three were lower by 0.2 to 0.9 eV. 126 reactions' tops moved by 0.15 eV (13% of their mean distance from the gas's level): 12 were lower by 0.2 to 1.3 eV, and 14 higher by 0.2 to 1.0. So the fastest rate at 250 °C moved over a hundredfold on 17 of 75 faces. Both searches share their potentials and their rules for sites, and can miss the same path.", "Outside the rates, energies are electronic ones, extrapolated to no smearing, with no zero-point, thermal or entropy terms and no spin–orbit coupling. They hold for this slab and coverage, and the slab's size wasn't varied for this case.", "These are calculated steps on ideal slabs, and no forecast of whether or where a film grows, even where the methods agree. A rule that we built on such steps called 22 of 50 published cases of selective deposition rightly (44%), where always saying “no selectivity” gets 25."], "on_the_full_layer": {"the_layer_alone": {"room_above_the_roomiest_site_Å": 2.8, "work_function_eV": 3.11, "dipole_e_Å": 1.47}, "binding": {"value": {"quantity": "adsorption energy of the whole precursor, which is negative where it binds", "eV": {"r²SCAN+rVV10": -1.15, "optB88-vdW": -1.32, "rev-vdW-DF2": -1.0}, "agreement": "The slab's 3 methods with dispersion agree on the sign, and span 0.32 eV, or 28% of r²SCAN+rVV10's value."}, "held_by": "no bond or hydrogen bond, going by distances", "shortest_distances_Å": {"its Al to an inhibitor's C": 2.8}, "height_of_its_Al_above_the_undisturbed_layer's_highest_heavy_atom_Å": 2.6, "bader_charge_of_the_bound_molecule_e": -0.01}, "reactions": [{"sort": "scission of its Al–iBu bond", "equation": "Al(iBu)₃ → Al(iBu)₂* + iBu*"}, {"sort": "scission of one of its C–H bonds", "equation": "Al(iBu)₃ → C₁₂H₂₆Al* + H*, by C–H scission"}, {"sort": "an attack at the inhibitor's own N–H", "equation": "[C₆H₅N]H* + Al(iBu)₃ → [C₆H₅N]Al(iBu)₂* + isobutane", "outcome": "DFT converged a saddle, which in the learned potential leads from the whole precursor to the products. On the way in between the inhibitors, the potential found no hump that lay above both its own top of the reaction and a level 1.1 eV under the gas.", "values": [{"quantity": "energy of the saddle, from the layer and the gas apart", "eV": {"r²SCAN+rVV10": 0.0, "optB88-vdW": -0.07, "rev-vdW-DF2": 0.14}, "agreement": "The slab's 3 methods with dispersion disagree on the sign, and span 0.21 eV."}, {"quantity": "barrier, from the bound precursor to the saddle", "eV": {"r²SCAN+rVV10": 1.14, "optB88-vdW": 1.25, "rev-vdW-DF2": 1.14}, "agreement": "The slab's 3 methods with dispersion span 0.11 eV, or 10% of r²SCAN+rVV10's value."}, {"quantity": "reaction energy with all the products on the surface, from the layer and the gas apart", "eV": {"r²SCAN+rVV10": -1.76, "optB88-vdW": -1.96, "rev-vdW-DF2": -1.61}, "agreement": "The slab's 3 methods with dispersion agree on the sign, and span 0.35 eV, or 20% of r²SCAN+rVV10's value."}, {"quantity": "reaction energy with its last product in the gas, from the layer and the gas apart", "eV": {"r²SCAN+rVV10": -1.35, "optB88-vdW": -1.43, "rev-vdW-DF2": -1.23}, "agreement": "The slab's 3 methods with dispersion agree on the sign, and span 0.20 eV, or 15% of r²SCAN+rVV10's value."}], "states": [{"state": "the reaction's top", "energy_eV": 0.0, "lengths_Å": {"H109–C145": 1.41, "Al141–N102": 3.11, "N102–H109": 1.38, "Al141–C145": 2.21}, "height_of_its_Al_above_the_undisturbed_layer's_highest_heavy_atom_Å": 2.0, "bonded_neighbours_Å": {"N102": "C103 1.43, Mo67 2.12, Mo83 2.33, Mo84 2.52", "H109": "none", "Al141": "C171 1.99, C158 1.99, C108 2.11, C145 2.21", "C145": "H153 1.10, H154 1.10, C143 1.55, Al141 2.21"}, "bader_charges_e": {"N102": -1.27, "H109": 0.34, "Al141": 2.35, "C145": -0.57}, "work_function_eV": 3.42, "dipole_e_Å": 1.2}, {"state": "the products on the surface", "energy_eV": -1.76, "lengths_Å": {"H109–C145": 1.09, "Al141–N102": 1.86, "N102–H109": 6.94, "Al141–C145": 6.62}, "height_of_its_Al_above_the_undisturbed_layer's_highest_heavy_atom_Å": 1.3, "bonded_neighbours_Å": {"N102": "C103 1.46, Al141 1.86, Mo67 2.23, Mo83 2.44", "H109": "C145 1.09", "Al141": "N102 1.86, C158 1.97, C171 1.98", "C145": "H154 1.09, H109 1.09, H153 1.10, C143 1.53"}, "bader_charges_e": {"N102": -1.56, "H109": -0.03, "Al141": 2.35, "C145": 0.03}, "work_function_eV": 3.12, "dipole_e_Å": 1.45}, {"state": "the surface without what leaves", "energy_eV": -1.35, "lengths_Å": {"Al141–N102": 1.86}, "height_of_its_Al_above_the_undisturbed_layer's_highest_heavy_atom_Å": 1.3, "bonded_neighbours_Å": {"N102": "C103 1.46, Al141 1.86, Mo67 2.23, Mo83 2.44", "Al141": "N102 1.86, C158 1.98, C171 1.98"}, "bader_charges_e": {"N102": -1.56, "Al141": 2.35}, "work_function_eV": 3.2, "dipole_e_Å": 1.39}], "positions_Å": {"the reaction's top": "Mo67 6.12 6.51 12.65; Mo83 8.78 7.00 12.76; Mo84 8.44 4.28 12.68; N102 7.37 5.92 14.26; C103 7.07 4.53 14.46; C108 8.21 3.73 15.00; H109 7.51 6.22 15.60; Al141 8.22 4.58 16.94; C142 8.53 8.14 18.06; C143 7.54 7.00 18.26; C144 6.36 7.47 19.10; C145 7.03 6.44 16.91; H146 8.91 8.49 19.03; H147 9.38 7.86 17.44; H148 8.03 8.99 17.58; H149 8.06 6.21 18.83; H150 5.65 6.66 19.29; H151 5.82 8.27 18.58; H152 6.69 7.86 20.07; H153 6.61 7.31 16.40; H154 6.14 5.82 17.08; C155 10.35 4.06 19.74; C156 10.78 3.88 18.29; C157 12.31 3.92 18.18; C158 10.12 4.95 17.39; H159 9.26 4.02 19.84; H160 10.78 3.29 20.38; H161 10.69 5.03 20.11; H162 10.46 2.88 17.96; H163 12.78 3.18 18.84; H164 12.64 3.72 17.16; H165 12.68 4.91 18.47; H166 10.66 4.98 16.43; H167 10.30 5.93 17.85; C168 4.96 2.44 18.96; C169 5.93 3.62 18.87; C170 6.36 4.04 20.27; C171 7.13 3.28 17.97; H172 4.09 2.67 19.59; H173 4.59 2.16 17.97; H174 5.47 1.57 19.38; H175 5.36 4.45 18.42; H176 7.05 4.88 20.25; H177 5.50 4.32 20.89; H178 6.87 3.21 20.77; H179 7.83 2.66 18.56; H180 6.77 2.61 17.18"}}], "rates": {"celsius": [150, 250, 350], "gas_pressure_Pa": 10, "log10_collisions_with_a_site_per_second": [4.3, 4.2, 4.2], "the_whole_molecule": {"vibrations": "estimated", "entropy_of_adsorption_J_per_mol_K_at_250_C_and_1_bar": -219, "desorption": {"log10_prefactor_per_second_at_250_C": 19.4, "arrhenius_activation_energy_eV_at_250_C": {"r²SCAN+rVV10": 1.03, "rev-vdW-DF2": 0.88, "optB88-vdW": 1.21}, "log10_rate_constant_per_second": {"r²SCAN+rVV10": [7.1, 9.5, 11.1], "rev-vdW-DF2": [8.9, 10.9, 12.3], "optB88-vdW": [5.0, 7.8, 9.7], "spread": [3.9, 3.1, 2.6]}}, "log10_share_of_sites_taken_if_it_did_not_react": {"r²SCAN+rVV10": [-2.9, -5.3, -6.9], "rev-vdW-DF2": [-4.6, -6.7, -8.1], "optB88-vdW": [-0.8, -3.6, -5.5], "spread": [3.8, 3.1, 2.6]}}, "reactions": [{"equation": "Al(iBu)₃ → Al(iBu)₂* + iBu*"}, {"equation": "Al(iBu)₃ → C₁₂H₂₆Al* + H*, by C–H scission"}, {"equation": "[C₆H₅N]H* + Al(iBu)₃ → [C₆H₅N]Al(iBu)₂* + isobutane, where the inhibitor's group is in square brackets", "vibrations": "estimated", "over_its_transition_state_from_the_bound_molecule": {"log10_prefactor_per_second_at_250_C": 11.1, "arrhenius_activation_energy_eV_at_250_C": {"r²SCAN+rVV10": 0.94, "rev-vdW-DF2": 0.94, "optB88-vdW": 1.05}, "log10_rate_constant_per_second": {"r²SCAN+rVV10": [-0.1, 2.0, 3.5], "rev-vdW-DF2": [0.0, 2.1, 3.5], "optB88-vdW": [-1.4, 1.0, 2.6], "spread": [1.4, 1.1, 0.9]}}, "log10_reverse_rate_constant_per_second": {"r²SCAN+rVV10": [-7.4, -3.7, -1.1], "rev-vdW-DF2": [-7.3, -3.6, -1.1], "optB88-vdW": [-9.0, -5.0, -2.2], "spread": [1.7, 1.4, 1.1]}, "desorption_of_its_by_product": {"log10_prefactor_per_second_at_250_C": 15.9, "arrhenius_activation_energy_eV_at_250_C": {"r²SCAN+rVV10": 0.32, "optB88-vdW": 0.44}, "log10_rate_constant_per_second": {"r²SCAN+rVV10": [12.0, 12.8, "at once"], "rev-vdW-DF2": [12.5, "at once", "at once"], "optB88-vdW": [10.7, 11.7, 12.4], "spread": [1.8, null, null]}}, "log10_chance_that_a_colliding_molecule_reacts_before_it_leaves": {"r²SCAN+rVV10": [-7.2, -7.5, -7.6], "rev-vdW-DF2": [-8.9, -8.8, -8.7], "optB88-vdW": [-6.4, -6.8, -7.1], "spread": [2.5, 2.0, 1.6]}, "log10_rate_per_site_per_second_if_it_were_the_only_reaction": {"r²SCAN+rVV10": [-3.0, -3.2, -3.4], "rev-vdW-DF2": [-4.7, -4.6, -4.6], "optB88-vdW": [-2.3, -2.6, -2.9], "spread": [2.4, 2.0, 1.7]}}]}}, "on_the_layer_with_one_molecule_missing": {"the_layer_alone": {"room_above_the_roomiest_site_Å": 3.7, "work_function_eV": 3.27, "dipole_e_Å": 1.34}, "binding": {"value": {"quantity": "adsorption energy of the whole precursor, which is negative where it binds", "eV": {"r²SCAN+rVV10": -1.89, "optB88-vdW": -1.86, "rev-vdW-DF2": -1.59}, "agreement": "The slab's 3 methods with dispersion agree on the sign, and span 0.30 eV, or 16% of r²SCAN+rVV10's value."}, "held_by": "bonding of its Al to the face's Mo", "shortest_distances_Å": {"its Al to the face's Mo": 2.98}, "height_of_its_Al_above_the_undisturbed_layer's_highest_heavy_atom_Å": 0.4, "bader_charge_of_the_bound_molecule_e": -0.29}, "reactions": [{"sort": "scission of its Al–iBu bond", "equation": "Al(iBu)₃ → Al(iBu)₂* + iBu*", "outcome": "DFT converged a saddle, which in the learned potential leads from the whole precursor to the products. On the way in between the inhibitors, the potential found no hump that lay above both its own top of the reaction and a level 1.1 eV under the gas.", "values": [{"quantity": "energy of the saddle, from the layer and the gas apart", "eV": {"r²SCAN+rVV10": -1.47, "optB88-vdW": -1.3, "rev-vdW-DF2": -1.14}, "agreement": "The slab's 3 methods with dispersion agree on the sign, and span 0.33 eV, or 22% of r²SCAN+rVV10's value."}, {"quantity": "barrier, from the bound precursor to the saddle", "eV": {"r²SCAN+rVV10": 0.43, "optB88-vdW": 0.56, "rev-vdW-DF2": 0.46}, "agreement": "The slab's 3 methods with dispersion span 0.13 eV, or 30% of r²SCAN+rVV10's value."}, {"quantity": "that top less the same reaction's on the clean face, each from its own reactants apart, in its own cell and at its own best site, which needn't be the same one", "eV": {"r²SCAN+rVV10": 1.46, "optB88-vdW": 1.24, "rev-vdW-DF2": 1.4}, "agreement": "The slab's 3 methods with dispersion agree on the sign, and span 0.22 eV, or 15% of r²SCAN+rVV10's value."}, {"quantity": "reaction energy with all the products on the surface, from the layer and the gas apart", "eV": {"r²SCAN+rVV10": -1.95, "optB88-vdW": -1.67, "rev-vdW-DF2": -1.57}, "agreement": "The slab's 3 methods with dispersion agree on the sign, and span 0.38 eV, or 19% of r²SCAN+rVV10's value."}], "states": [{"state": "the reaction's top", "energy_eV": -1.47, "lengths_Å": {"Al128–C132": 2.6, "Al128–Mo83": 2.97, "C132–Mo83": 2.34}, "height_of_its_Al_above_the_undisturbed_layer's_highest_heavy_atom_Å": 0.1, "bonded_neighbours_Å": {"Mo83": "N102 2.31, C132 2.34, 10 Mo at 2.66 to 3.38, Al128 2.97", "Al128": "H140 1.98, C145 2.02, C158 2.03, Mo82 2.69, Mo87 2.88, Mo83 2.97", "C132": "H140 1.11, H141 1.13, C130 1.56, Mo83 2.34"}, "bader_charges_e": {"Mo83": 0.48, "Al128": 1.66, "C132": -0.37}, "work_function_eV": 3.26, "dipole_e_Å": 1.34}, {"state": "the products on the surface", "energy_eV": -1.95, "lengths_Å": {"Al128–C132": 3.85, "Al128–Mo83": 4.09, "C132–Mo83": 2.31}, "height_of_its_Al_above_the_undisturbed_layer's_highest_heavy_atom_Å": 0.0, "bonded_neighbours_Å": {"Mo83": "C132 2.31, N102 2.32, 10 Mo at 2.64 to 3.30", "Al128": "C145 2.03, C158 2.05, C119 2.22, Mo87 2.80, Mo86 2.80, Mo82 2.82", "C132": "H140 1.09, H141 1.14, C130 1.56, Mo83 2.31, Mo78 2.57"}, "bader_charges_e": {"Mo83": 0.51, "Al128": 1.84, "C132": -0.37}, "work_function_eV": 3.29, "dipole_e_Å": 1.31}], "positions_Å": {"the reaction's top": "Mo78 11.37 7.59 12.66; Mo82 9.13 9.71 12.66; Mo83 8.77 6.89 13.01; Mo87 6.54 9.13 12.62; Al128 8.10 8.97 15.03; C129 9.01 5.68 17.04; C130 10.16 5.97 16.07; C131 11.36 6.31 16.96; C132 9.91 7.11 15.03; H133 9.32 4.91 17.74; H134 8.10 5.33 16.56; H135 8.77 6.57 17.63; H136 10.37 5.05 15.53; H137 12.21 6.71 16.40; H138 11.08 7.08 17.69; H139 11.70 5.44 17.53; H140 9.65 7.94 15.72; H141 10.95 7.50 14.79; C142 4.91 8.97 18.10; C143 6.00 9.63 17.26; C144 6.81 10.59 18.12; C145 6.88 8.55 16.58; H146 5.36 8.35 18.88; H147 4.27 8.33 17.49; H148 4.28 9.72 18.59; H149 5.50 10.23 16.49; H150 6.16 11.35 18.56; H151 7.59 11.10 17.55; H152 7.30 10.05 18.94; H153 7.51 8.12 17.37; H154 6.22 7.73 16.29; C155 10.25 9.77 17.89; C156 10.74 9.92 16.46; C157 11.84 10.97 16.39; C158 9.59 10.27 15.49; H159 11.07 9.49 18.56; H160 9.47 9.01 17.98; H161 9.83 10.71 18.26; H162 11.20 8.98 16.16; H163 12.24 10.98 15.36; H164 12.66 10.75 17.08; H165 11.46 11.97 16.61; H166 10.07 10.71 14.57; H167 9.05 11.13 15.91"}}], "not_searched": ["No further reaction was searched, since in the learned potential the precursor reacts freely with the face itself."], "rates": {"celsius": [150, 250, 350], "gas_pressure_Pa": 10, "log10_collisions_with_a_site_per_second": [4.3, 4.2, 4.2], "the_whole_molecule": {"vibrations": "estimated", "entropy_of_adsorption_J_per_mol_K_at_250_C_and_1_bar": -219, "desorption": {"log10_prefactor_per_second_at_250_C": 19.4, "arrhenius_activation_energy_eV_at_250_C": {"r²SCAN+rVV10": 1.78, "rev-vdW-DF2": 1.48, "optB88-vdW": 1.75}, "log10_rate_constant_per_second": {"r²SCAN+rVV10": [-1.8, 2.3, 5.0], "rev-vdW-DF2": [1.8, 5.2, 7.5], "optB88-vdW": [-1.4, 2.6, 5.3], "spread": [3.6, 2.9, 2.5]}}, "log10_share_of_sites_taken_if_it_did_not_react": {"r²SCAN+rVV10": [0.0, 0.0, -0.9], "rev-vdW-DF2": [0.0, -1.0, -3.3], "optB88-vdW": [0.0, 0.0, -1.1], "spread": [0.0, 1.0, 2.4]}}, "reactions": [{"equation": "Al(iBu)₃ → Al(iBu)₂* + iBu*", "note": "By r²SCAN+rVV10 at 150 °C its product mostly falls back, so its rate rests on the assumed further step, and would be higher if that is quicker, as when its parts move apart on the metal or one of them desorbs.", "vibrations": "estimated", "over_its_transition_state_from_the_bound_molecule": {"log10_prefactor_per_second_at_250_C": 9.5, "arrhenius_activation_energy_eV_at_250_C": {"r²SCAN+rVV10": 0.35, "rev-vdW-DF2": 0.37, "optB88-vdW": 0.48}, "log10_rate_constant_per_second": {"r²SCAN+rVV10": [5.3, 6.1, 6.7], "rev-vdW-DF2": [5.0, 5.9, 6.5], "optB88-vdW": [3.7, 4.8, 5.6], "spread": [1.6, 1.3, 1.1]}}, "log10_reverse_rate_constant_per_second": {"r²SCAN+rVV10": [6.9, 7.9, 8.7], "rev-vdW-DF2": [7.5, 8.5, 9.1], "optB88-vdW": [8.2, 9.0, 9.6], "spread": [1.3, 1.1, 0.9]}, "log10_rate_of_first_reaching_its_product_per_site_per_second": {"r²SCAN+rVV10": [4.2, 4.2, 4.2], "rev-vdW-DF2": [4.2, 4.1, 3.1], "optB88-vdW": [3.6, 4.1, 4.0], "spread": [0.6, 0.1, 1.1]}, "log10_rate_per_site_per_second": {"r²SCAN+rVV10": [-1.5, -1.8, -2.9], "rev-vdW-DF2": [-2.5, -3.6, -5.9], "optB88-vdW": [-4.4, -4.2, -5.1], "spread": [2.9, 2.4, 3.0]}}]}}, "run_times": ["annealing of the layer with the learned potential PET-MAD and D3(BJ), 2 runs (127 to 140 atoms): 355 to 423 s each on 16 vCPUs (AMD EPYC).", "search for the precursor's poses on the layer with the learned potential PET-MAD and D3(BJ), 2 runs (167 to 180 atoms): 779 to 829 s each on 16 vCPUs (AMD EPYC, Intel Xeon).", "search for the precursor's reaction in the layer with the learned potential PET-MAD and D3(BJ), 4 runs (167 to 180 atoms): 2,147 to 3,932 s each on 16 vCPUs (AMD EPYC, Intel Xeon).", "r²SCAN+rVV10 relaxation of a molecule in the DFT code, with the learned potential PET-MAD choosing the steps (40 atoms): 83 s on 16 vCPUs (AMD EPYC).", "r²SCAN+rVV10 single point of a molecule in the DFT code, with a search for lower electronic states (40 atoms): 36 s on 16 vCPUs (AMD EPYC).", "r²SCAN+rVV10 relaxation, with the learned potential PET-MAD choosing the steps, 11 runs (127 to 180 atoms): 79 to 980 s each on 16 vCPUs (AMD EPYC, Intel Xeon).", "anneals by molecular dynamics, and relaxations with a learned potential, and not DFT, 5 runs (167 to 180 atoms): 143 to 183 s each on one shared H100.", "r²SCAN+rVV10 single point, with a search for lower electronic states, 11 runs (127 to 180 atoms): 959 to 3,948 s each on 16 vCPUs (AMD EPYC, Intel Xeon).", "r²SCAN+rVV10 held relaxation, with the learned potential PET-MAD choosing the steps, 2 runs (180 atoms): 536 to 958 s each on 16 vCPUs (Intel Xeon).", "r²SCAN+rVV10 search for a saddle in the DFT code, with the learned potential PET-MAD choosing the steps, 3 runs (167 to 180 atoms): 484 to 1,620 s each on 16 vCPUs (Intel Xeon).", "r²SCAN+rVV10 relaxation of a molecule in the DFT code, with the learned potential PET-MAD choosing the steps (14 atoms): 59 s on 8 vCPUs (Intel Xeon).", "r²SCAN+rVV10 single point of a molecule in the DFT code, with a search for lower electronic states (14 atoms): 66 s on 8 vCPUs (Intel Xeon).", "rev-vdW-DF2 single point, with a search for lower electronic states, 11 runs (127 to 180 atoms): 592 to 1,478 s each on 16 vCPUs (AMD EPYC, Intel Xeon).", "optB88-vdW single point, with a search for lower electronic states, 11 runs (127 to 180 atoms): 502 to 1,291 s each on 16 vCPUs (AMD EPYC, Intel Xeon).", "rev-vdW-DF2 single point of a molecule in the DFT code, with a search for lower electronic states (40 atoms): 41 s on 16 vCPUs (AMD EPYC).", "optB88-vdW single point of a molecule in the DFT code, with a search for lower electronic states (40 atoms): 54 s on 16 vCPUs (Intel Xeon).", "rev-vdW-DF2 single point of a molecule in the DFT code, with a search for lower electronic states (14 atoms): 30 s on 8 vCPUs (Intel Xeon).", "optB88-vdW single point of a molecule in the DFT code, with a search for lower electronic states (14 atoms): 36 s on 8 vCPUs (Intel Xeon)."]}